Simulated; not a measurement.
{"formula": "RhGeSe4", "space_group": "C2/m", "property": "relaxed structure and formation energy", "method": {"name": "r²SCAN+rVV10", "program": "dft", "known_error": "On layered crystals in our tests, it missed measured formation enthalpies by 0.08 eV per atom and volumes by 1.9% on average. Its competing phases and elements may have used any of our builds. Put on one zero, their energies agreed within 0.13 meV per atom in nine of ten, but about one magnetic run in fifty ended in another state."}, "notes": ["A learned potential took the relaxation's first steps, and DFT finished it. No distortion of lower symmetry was looked for, except any that an order of spins or orbitals brings, so the crystal may be unstable against one.", "The hull is built from a list of measured and predicted phases of these elements, in the same method. Most of those were relaxed by a learned potential and then loosely by DFT, which in a few left the potential's cell as it was.", "In our tests the cohesive energies of 22 transition metals missed by 0.4 eV per atom on average, and a compound carries its elements' errors in proportion.", "The states at the Fermi level are averaged over about 0.1 eV.", "A label such as Se1 counts that element's sites, in the structure's order.", "The formation energy is relative to fcc Rh, diamond Ge and trigonal Se.", "Our list of phases has no other structure of this formula, so none was compared."], "values": {"formation_energy_eV_per_atom": -0.375, "energy_above_hull_meV_per_atom": 42, "cohesive_energy_eV_per_atom": 3.82, "band_gap_eV": 0.0, "states_at_fermi_level_per_eV_per_atom": 0.44, "unenhanced_sommerfeld_coefficient_mJ_per_K2_per_mol_of_atoms": 1.05, "density_g_per_cm3": 6.62, "volume_Å3_per_atom": 20.55, "magnetic_order": "none", "dimensions_of_bonding": 2, "is_polar": false, "nearest_neighbours_Å": {"Rh–Se": 2.46, "Ge–Se": 2.52}, "neighbours": {"Rh": "6 Se (2 at 2.46 and 4 at 2.49 Å) [RhSe₆ octahedron, angles 84 to 96°]", "Ge": "6 Se (2 at 2.52 and 4 at 2.58 Å) [GeSe₆ octahedron, angles 84 to 96°]", "Se1": "1 Rh at 2.46 Å and 2 Ge at 2.58 Å", "Se2": "2 Rh at 2.49 Å and 1 Ge at 2.52 Å"}, "shortest_distances_of_other_pairs_Å": {"Rh–Ge": 3.68, "Rh–Rh": 3.7, "Ge–Ge": 3.7}, "lowest_mixture_of_other_formulas": [{"formula": "Rh3Se8", "space_group": "R-3", "share_of_atoms": 0.513, "formation_energy_eV_per_atom": -0.474, "structure_is_from": "the Materials Project"}, {"formula": "GeSe2", "space_group": "I-42d", "share_of_atoms": 0.38, "formation_energy_eV_per_atom": -0.301, "structure_is_from": "the Materials Project"}, {"formula": "Rh2Ge3Se3", "space_group": "R-3", "share_of_atoms": 0.107, "formation_energy_eV_per_atom": -0.556, "structure_is_from": "the Materials Project"}], "energy_above_that_mixture_meV_per_atom": 42}, "structure": {"cell": {"a": 12.133, "b": 3.695, "c": 6.366, "beta": 120.25}, "sites": [["Rh", "2a", 0, 0, 0], ["Ge", "2d", 0, 0.5, 0.5], ["Se", "4i", 0.1321, 0, 0.447], ["Se", "4i", 0.3749, 0, 0.041]], "relaxed_in": "r²SCAN+rVV10", "before_relaxation": {"source": "a calculated one from the Alexandria database", "space_group": "C2/m", "cell": {"a": 12.246, "b": 3.755, "c": 6.451, "beta": 120.21}, "sites": [["Rh", "2a", 0, 0, 0], ["Ge", "2d", 0, 0.5, 0.5], ["Se", "4i", 0.1325, 0, 0.445], ["Se", "4i", 0.3761, 0, 0.0413]]}}, "notes_on_the_results": {"notes": ["Through its 6 Se, Rh shares edges with 2 Rh and 4 Ge. Through its 6 Se, Ge shares edges with 4 Rh and 2 Ge.", "The strongest bonds, judged by their lengths, form layers, and the shortest contact between those is Se–Se at 3.18 Å.", "No lower state came from starting with parallel spins."]}, "run_times": {"relaxation_and_ground_state": ["The learned potential PET-MAD, first guess at the structure, which DFT may not use (6 atoms): 14 s on 4 vCPUs (Intel Xeon).", "r²SCAN+rVV10 single point, 2 runs (6 atoms): 8 s (288 k-points, light settings) and 11 s (64 k-points, spin-polarised) on 4 vCPUs (AMD EPYC).", "r²SCAN+rVV10 single point, 2 runs (6 atoms, 288 k-points, spin-polarised, light settings): 7 to 8 s each on 16 vCPUs (AMD EPYC).", "r²SCAN+rVV10 relaxation, 2 runs (6 atoms): 14 s (288 k-points, 9 steps) and 21 s (784 k-points, 6 steps) on 16 vCPUs (AMD EPYC).", "r²SCAN+rVV10 single point with band energies (6 atoms, 384 k-points, bands at 541 k-points): 17 s on 16 vCPUs (AMD EPYC).", "Together these used 20 vCPU-minutes."]}}